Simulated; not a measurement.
{"formula": "Y2Ru4Ge3P", "space_group": "P4mm", "property": "Mössbauer parameters", "of": {"nucleus": "99Ru"}, "method": {"name": "r²SCAN", "program": "dft", "known_error": "In our tests its isomer shifts missed 11 measured ones by 0.06 mm/s on average, of a range of 1.9."}, "notes": ["The parameters are for atoms at rest. Velocities are for the γ ray of 89.4 keV. The coupling is eQVzz, for the excited level's tabulated quadrupole moment Q of +231 mb (Stone, IAEA, INDC(NDS)-0833, 2021). A site's number counts its element's sites in the structure's order.", "The isomer shift is against Ru metal, from the density at the nucleus by a straight line that is fitted to the measured shifts of 11 sites. Four of those are complex ions, which we calculated in salts of our own choice. We haven't compared this nucleus's calculated couplings with measured ones."], "structure": {"cell": {"a": 4.175, "c": 9.799}, "sites": [["Y", "1a", 0, 0, 0], ["Y", "1b", 0.5, 0.5, 0.493], ["Ru", "2c", 0.5, 0, 0.2439], ["Ru", "2c", 0.5, 0, 0.7582], ["Ge", "1a", 0, 0, 0.3679], ["Ge", "1a", 0, 0, 0.6284], ["Ge", "1b", 0.5, 0.5, 0.1194], ["P", "1b", 0.5, 0.5, 0.8619]], "relaxed_in": "r²SCAN", "starting_structure": "a guess, made by putting other elements into another crystal's structure, and relaxing or resizing it with learned potentials"}, "values": {"sites": {"Ru1": {"isomer_shift_mm_per_s": -0.44, "quadrupole_coupling_mm_per_s": 0.38, "Vzz_1e21_V_per_m2": 4.86, "asymmetry": 0.08, "Vzz_axis": "along c"}, "Ru2": {"isomer_shift_mm_per_s": -0.45, "quadrupole_coupling_mm_per_s": 0.12, "Vzz_1e21_V_per_m2": 1.58, "asymmetry": 0.4, "Vzz_axis": "along c"}}, "mean_isomer_shift_mm_per_s": -0.45}, "ground_state": {"method": "r²SCAN", "program": "dft", "energy_above_hull_meV_per_atom": 1, "magnetic_order": "none"}, "notes_on_the_results": {"notes": ["By Löwdin's projections, Ru1's d orbitals hold 7.54 electrons, and dxy + dx²−y² − (dxz + dyz)/2 − dz² is −0.13, with z along the axis of Vzz; Ru2's d orbitals hold 7.54 electrons, and dxy + dx²−y² − (dxz + dyz)/2 − dz² is −0.23, with z along the axis of Vzz. These counts move charge from anions to cations, so they compare only between sites with like neighbours, and to about 0.03 electron. A positive imbalance makes Vzz more positive, but uneven p orbitals, which aren't counted, often outweigh it."]}, "run_times": {"this_property": ["r²SCAN single point with electric field gradients, 2 runs (10 atoms): 15 s (1,152 k-points) and 25 s (2,352 k-points) on 16 vCPUs (AMD EPYC).", "r²SCAN single point (10 atoms, 576 k-points): 39 s on 4 vCPUs (AMD EPYC).", "Together these used 13 vCPU-minutes."]}}